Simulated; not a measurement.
{"subject": "SnO₂ with S on 3.12% of the O sites (1.7×10²¹ cm⁻³)", "series": ["Dopants on 3.12% of the O sites of SnO₂ (1.7×10²¹ cm⁻³)", "S on O in SnO₂"], "host": {"name": "SnO₂", "space_group": "P4_2/mnm", "conventional_vectors_ang": {"a": [4.759, 0.0, 0.0], "b": [0.0, 4.759, 0.0], "c": [0.0, 0.0, 3.201]}, "about": "Its lattice was relaxed beforehand in our DFT code, with r²SCAN.", "conduction_edge_at": "Γ", "valence_edge_at": "Γ"}, "cell": {"about": "One neutral dopant in a periodic cell with the undoped lattice, so the dopants form an ordered array, all of them substitutional, with no pairs, clusters or compensating defects. It doesn't show whether so much can be dissolved, or how much of it would be active in a real sample. In particular, one neutral dopant can't form a negative DX centre by taking another's electron.", "formula": "Sn16O31S", "nearest_dopants_apart_ang": 9.3, "vectors_ang": [[4.759, 4.759, 6.402], [-4.759, 4.759, -6.402], [-4.759, -4.759, 6.402]]}, "structure": {"method": "r²SCAN in VASP 6.6.1 (our patched build), on a k-mesh of 3×3×3, through Γ, with our own optimiser. PBEsol first relaxed 6 starts with no symmetry in a cell of 72 atoms: the dopant on its site, with its neighbours moved out or in, with a bond broken in either of two ways, and shaken. r²SCAN then relaxed the lowest few there, each with the symmetry that it nearly had, and the best once more with no symmetry and a bond stretched. The lowest, and up to three others that might be lower at this concentration, were then relaxed in this cell. A form with less symmetry is taken only if it's lower by about 0.03 eV. In r²SCAN, a dopant whose valence differs from the replaced atom's began with a moment, and unless one is given lost it, or was lower without it. A hybrid's own relaxation, which wasn't run, might trap a carrier that this leaves free.", "site": "O site, beside 3 Sn", "point_group": "m", "keeps_the_site's_symmetry": false, "dopant's_move_ang": 0.48, "bonds_ang": ["Sn 2.311", "Sn 2.337", "Sn 2.337"], "the_replaced_atom's_bonds_ang": ["Sn 2.058", "Sn 2.067", "Sn 2.067"], "atoms_near_the_dopant_ang": ["S 0.000 0.000 0.000", "Sn -1.966 -1.215 0.000", "Sn 0.756 1.440 1.678", "Sn 0.756 1.440 -1.678", "O 2.271 -0.015 1.648", "O 2.271 -0.015 -1.648", "O 1.580 2.332 0.000", "O -0.927 -2.122 1.613", "O -0.927 -2.122 -1.614", "O 1.604 -2.531 0.000", "O -2.687 -0.147 1.606", "O -2.687 -0.147 -1.606", "Sn 3.034 -1.034 0.000", "O -0.245 0.374 3.179", "O -0.245 0.374 -3.179", "O -0.801 2.781 1.600", "O -0.801 2.781 -1.600", "Sn -1.709 -1.050 3.177", "Sn -1.709 -1.050 -3.177", "Sn 0.654 -3.442 -1.600", "Sn 0.654 -3.442 1.600", "O -3.188 2.256 0.000", "Sn -1.731 3.708 0.000"], "other_forms": [{"energy_over_it_eV": 0.08, "site": "O site, beside 3 Sn", "point_group": "mm2", "keeps_the_site's_symmetry": true, "dopant's_move_ang": 0.07, "bonds_ang": ["Sn 2.291", "Sn 2.308", "Sn 2.308"]}], "notes": ["Another site or form lies close, and the other methods might prefer it."]}, "lattice_strain": {"method": "r²SCAN in VASP 6.6.1 (our patched build): the doped cell's stress, less the undoped cell's and corrected for the plane waves' cutoff and the forces left on its atoms, over the host's stiffness. This is the strain that would free the cell, to first order, averaged over the dopant's orientations. It includes the free carriers' own effect. The bands below are at the undoped lattice, and the gap's further change is the undoped host's under this strain, in r²SCAN.", "known_error": "Against measured lattices, for 17 dopants in Si, Ge, diamond, GaAs, GaSb and two oxides, the median error in the strain over the dopants' density was 0.25 Å³, or 9%, with every sign right, which passed our check. In those oxides, Nb's in SrTiO₃ was 1% too large, and Sn's in In₂O₃ 37% too small. It has no layered host.", "mean_linear_strain_percent": 0.734, "by_axis_percent": {"across c": 0.855, "along c": 0.49}, "linear_strain_over_the_dopants'_density_ang3": 4.25, "gap's_further_change_eV": -0.245}, "bands": {"method": "Each method is a self-consistent run in VASP 6.6.1 (our patched build) on the structure above, with a Gaussian smearing of 0.08 eV and no spin–orbit coupling. Our own script unfolds its orbitals by projecting them on the host's Bloch states. A doped cell's band edge is where most of the weight of the host's edge state has gone, so the dopant's own states may lie in the gap beyond it. Where the dopant splits degenerate states, an edge or valley is the mean of those that fold onto one k-point of the cell. Changes are from the same cell with no dopant, and an edge's own shift is against the mean potential at the cores of the host's atoms beyond the dopant's neighbours. A share on an atom is that of the weight within all the atoms' spheres. Carriers count as free where over half of their orbital (or 35%, if that gives a whole number of them) lies on the host's few states nearest the edge, or nearly all on its nearest dozen, and the edge itself holds some. Two filled orbitals that share one such state evenly count as one. The plane waves reach 430 eV, with the PAW files O_GW, S_GW and Sn_d. The array folds host states near the conduction edge onto each other, and the dopant's self-consistent potential mixes them. The scattering potential is the root-mean-square matrix element between those that first become nearly level, about 1.90 eV from the edge and 0.82 Å⁻¹ apart, times the cell's volume. Where a second band is nearly level at the same wavevector, the mean includes the element with it too, which may be zero by symmetry. In the Born approximation the rate of scattering between them goes as its square. It isn't a mobility, and says nothing of scattering between other states. It's left out where the dopant mixes them strongly with further levels. Levels are from the doped cell's valence edge, and their ranges are over the k-points that were run. The dopant's own are the states with over a quarter of their weight on it, within the energies that were looked at. For these levels, an edge that isn't well defined is taken as the undoped cell's, aligned by the potential at the cores, or, in a cell with no free carriers or partly filled band, as its lowest empty level, if that is higher.", "known_error": "For 11 isovalent dopants in tetrahedral hosts and In₂O₃, HSE06's change of gap, with the lattice free, always had the measured sign, and a median error of 0.02 eV, or 18% (15 to 34% in the meta-GGAs). It missed our check on the differences between one host's dopants. In our tests on F in ZnO and Al in Si, a cutoff of 620 eV with finer grids moved the meta-GGAs' change of gap, Fermi level and mass by at most 1%. For Al in 54 atoms of Si, a finer k-mesh moved HSE06's by 3%, 1% and under 1%. The array's shape matters. For 147 dopants in two shapes of cell, scaled to one concentration, r²SCAN's change of gap differed by a median of 0.012 eV (28% of it), and for one in ten by over 0.04 eV, or more than its own size.", "HSE06, a screened hybrid": {"k_mesh": "2×2×2, shifted off Γ", "spin": "It was run without spin.", "outcome": "It gives no free carriers.", "undoped_gap_eV": 2.827, "gap_change_eV": 0.311, "conduction_edge": {"shift_eV": 0.162, "weight_kept_percent": 96, "on_the_dopant_percent": 2.3}, "valence_edge": {"shift_eV": -0.149, "weight_kept_percent": 76, "on_the_dopant_percent": 3.8, "split_between": [{"shift_eV": -0.149, "weight_percent": 76}, {"shift_eV": 0.63, "weight_percent": 14}]}, "gap_between_the_cell's_filled_and_empty_bands_at_the_k_points_run_eV": 2.353, "conduction_band_at_the_level_that_one_electron_for_each_dopant_would_reach": {"slope_over_the_undoped_band's": 0.98, "with_only_the_seven_nearest_put_down_to_the_array": 0.97, "with_the_array's_own_slowing": 0.97, "weight_kept_percent": 95, "on_the_dopant_percent": 2.1, "mostly_in_its_shell": "p", "on_the_replaced_atom_when_undoped_percent": 1.5}, "scattering_potential_for_electrons_eV_ang3": 5.0, "impurity_bands_in_the_gap": [{"mean_eV": 0.19, "range_eV": [0.08, 0.28], "filled_percent": 100, "on_the_dopant_percent": 23, "on_its_neighbours_percent": 10, "can_hold_electrons": 4}, {"mean_eV": 0.76, "range_eV": [0.72, 0.79], "filled_percent": 100, "on_the_dopant_percent": 51, "on_its_neighbours_percent": 4, "can_hold_electrons": 2}], "dopant's_own_levels": [{"shell": "p", "lies": "in the gap", "mean_eV": 0.76, "range_eV": [0.72, 0.79], "filled_percent": 100, "on_the_dopant_percent": 51}], "energies_looked_at_eV": [-1.2, 6.6], "notes": ["The cell's own gap is narrower than that between these edges, since other states lie between them."]}, "r²SCAN, a meta-GGA": {"k_mesh": "5×5×5, through Γ", "spin": "It was run without spin.", "outcome": "It gives no free carriers.", "undoped_gap_eV": 1.787, "conduction_edge": {"shift_eV": 0.167, "weight_kept_percent": 96, "on_the_dopant_percent": 2.6}, "valence_edge": {"note": "It isn't well defined, since the dopant spreads its weight over levels that lie well apart.", "split_between": [{"shift_eV": -0.171, "weight_percent": 68}, {"shift_eV": 0.387, "weight_percent": 23}]}, "gap_between_the_cell's_filled_and_empty_bands_at_the_k_points_run_eV": 1.567, "conduction_band_at_the_level_that_one_electron_for_each_dopant_would_reach": {"slope_over_the_undoped_band's": 0.97, "with_only_the_seven_nearest_put_down_to_the_array": 0.97, "with_the_array's_own_slowing": 0.97, "weight_kept_percent": 95, "on_the_dopant_percent": 2.2, "mostly_in_its_shell": "p", "on_the_replaced_atom_when_undoped_percent": 1.5}, "scattering_potential_for_electrons_eV_ang3": 6.0, "impurity_bands_in_the_gap": [{"mean_eV": 0.34, "range_eV": [0.31, 0.39], "filled_percent": 100, "on_the_dopant_percent": 46, "on_its_neighbours_percent": 3, "can_hold_electrons": 2}], "dopant's_own_levels": [{"shell": "p", "lies": "in the gap", "mean_eV": 0.34, "range_eV": [0.31, 0.39], "filled_percent": 100, "on_the_dopant_percent": 46}], "energies_looked_at_eV": [-1.3, 5.5]}, "TASK, a meta-GGA made for band gaps": {"k_mesh": "5×5×5, through Γ", "spin": "It was run without spin.", "outcome": "It gives no free carriers.", "undoped_gap_eV": 2.658, "conduction_edge": {"shift_eV": 0.146, "weight_kept_percent": 96, "on_the_dopant_percent": 2.3}, "valence_edge": {"note": "It isn't well defined, since the dopant spreads its weight over levels that lie well apart.", "split_between": [{"shift_eV": -0.172, "weight_percent": 68}, {"shift_eV": 0.44, "weight_percent": 22}]}, "gap_between_the_cell's_filled_and_empty_bands_at_the_k_points_run_eV": 2.364, "conduction_band_at_the_level_that_one_electron_for_each_dopant_would_reach": {"slope_over_the_undoped_band's": 0.97, "with_only_the_seven_nearest_put_down_to_the_array": 0.97, "with_the_array's_own_slowing": 0.96, "weight_kept_percent": 95, "on_the_dopant_percent": 2.2, "mostly_in_its_shell": "p", "on_the_replaced_atom_when_undoped_percent": 1.5}, "scattering_potential_for_electrons_eV_ang3": 3.0, "impurity_bands_in_the_gap": [{"mean_eV": 0.4, "range_eV": [0.37, 0.44], "filled_percent": 100, "on_the_dopant_percent": 47, "on_its_neighbours_percent": 3, "can_hold_electrons": 2}], "dopant's_own_levels": [{"shell": "p", "lies": "in the gap", "mean_eV": 0.4, "range_eV": [0.37, 0.44], "filled_percent": 100, "on_the_dopant_percent": 47}], "energies_looked_at_eV": [-1.3, 6.3]}, "LAK, a meta-GGA made for gaps and bonding": {"k_mesh": "5×5×5, through Γ", "spin": "It was run without spin.", "outcome": "It gives no free carriers.", "undoped_gap_eV": 2.191, "conduction_edge": {"shift_eV": 0.168, "weight_kept_percent": 96, "on_the_dopant_percent": 2.2}, "valence_edge": {"note": "It isn't well defined, since the dopant spreads its weight over levels that lie well apart.", "split_between": [{"shift_eV": -0.179, "weight_percent": 66}, {"shift_eV": 0.36, "weight_percent": 25}]}, "gap_between_the_cell's_filled_and_empty_bands_at_the_k_points_run_eV": 1.999, "conduction_band_at_the_level_that_one_electron_for_each_dopant_would_reach": {"slope_over_the_undoped_band's": 0.97, "with_only_the_seven_nearest_put_down_to_the_array": 0.97, "with_the_array's_own_slowing": 0.97, "weight_kept_percent": 95, "on_the_dopant_percent": 2.0, "mostly_in_its_shell": "p", "on_the_replaced_atom_when_undoped_percent": 1.4}, "scattering_potential_for_electrons_eV_ang3": 8.0, "impurity_bands_in_the_gap": [{"mean_eV": 0.31, "range_eV": [0.28, 0.36], "filled_percent": 100, "on_the_dopant_percent": 45, "on_its_neighbours_percent": 3, "can_hold_electrons": 2}], "dopant's_own_levels": [{"shell": "p", "lies": "in the gap", "mean_eV": 0.31, "range_eV": [0.28, 0.36], "filled_percent": 100, "on_the_dopant_percent": 45}], "energies_looked_at_eV": [-1.3, 5.9]}, "agreement": "The methods agree on the number of free carriers."}, "run_times": ["PBEsol relaxation of a doped cell in VASP, 6 runs (72 atoms): 530 to 679 s each on 8 vCPUs (AMD EPYC, Intel Xeon).", "r²SCAN relaxation of a doped cell in VASP, 3 runs (72 atoms): 751 to 2,542 s each on 32 vCPUs (AMD EPYC, Intel Xeon).", "r²SCAN relaxation of a doped cell in VASP, 2 runs (48 atoms): 600 to 1,645 s each on 16 vCPUs (AMD EPYC, Intel Xeon).", "r²SCAN stress of the doped cell in VASP (48 atoms): 1,052 s on 32 vCPUs (AMD EPYC).", "r²SCAN stress of the undoped cell in VASP (48 atoms): 475 s on 32 vCPUs (AMD EPYC).", "r²SCAN bands of the doped cell in VASP (48 atoms): 648 s on 32 vCPUs (Intel Xeon).", "r²SCAN bands of the undoped cell in VASP (48 atoms): 468 s on 32 vCPUs (AMD EPYC).", "TASK bands of the doped cell in VASP (48 atoms): 853 s on 32 vCPUs (Intel Xeon).", "TASK bands of the undoped cell in VASP (48 atoms): 448 s on 32 vCPUs (AMD EPYC).", "LAK bands of the doped cell in VASP (48 atoms): 634 s on 32 vCPUs (AMD EPYC).", "LAK bands of the undoped cell in VASP (48 atoms): 436 s on 32 vCPUs (AMD EPYC).", "HSE06 bands of the doped cell in VASP (48 atoms): 2,531 s on 32 vCPUs (AMD EPYC).", "HSE06 bands of the undoped cell in VASP (48 atoms): 1,456 s on 32 vCPUs (Intel Xeon)."]}